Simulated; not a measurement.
{"formula": "Sc5AsS5", "space_group": "C2/m", "property": "optical response and colour of a metal", "method": {"name": "r²SCAN", "program": "dft", "known_error": "In our tests on 21 metals, its reflectance near 633 nm missed the measured one by 4 percentage points in the median, but by 19 to 28 in copper, TiN and AuAl₂, and in an earlier test by 38 in VN."}, "notes": ["The spectrum is that of independent particles, without local fields or spin–orbit coupling. The free electrons' damping isn't calculated, but taken as 0.1 eV. The transitions between bands are smeared by 0.1 eV, and their lifetimes, which would smooth peaks and dips, are left out.", "A reflectance is a flat surface's at normal incidence, and the colour is that of its mirror reflection in daylight. They and ε are means over polarisations. The film is free-standing and has that mean ε, and the sunlight is AM1.5G. The sphere is far smaller than the wavelength, and a value for a range is a mean over photon energy. The dip is the lowest clear local minimum from 390 to 750 nm, and its place is only rough.", "The lowest plasmon is taken as the first energy at which ε₁ rises through zero with an ε₂ under 2, or under 5 if that zero is sharp. The strongest peak of energy loss can lie far higher."], "structure": {"cell": {"a": 11.731, "b": 5.251, "c": 7.414, "beta": 108.35}, "sites": [["Sc", "2a", 0, 0, 0], ["Sc", "4i", 0.3338, 0, 0.66], ["Sc", "4i", 0.338, 0, 0.1771], ["As", "2b", 0, 0.5, 0], ["S", "2d", 0, 0.5, 0.5], ["S", "4i", 0.1684, 0, 0.3327], ["S", "4i", 0.1716, 0, 0.8402]], "relaxed_in": "r²SCAN", "starting_structure": "a guess, made by putting other elements into a known structure and scaling its cell"}, "values": {"unscreened_plasma_energy_of_free_electrons_eV": 3.69, "least_unscreened_plasma_energy_over_polarisations_eV": 3.18, "polarisation_of_plasmon_and_onset": "in the direction in which the crystal conducts best", "lowest_plasmon_eV": 1.48, "interband_onset_eV": null, "width_of_clear_window_above_plasmon_eV": 0.0, "reflectance_percent": {"450 nm": 26, "550 nm": 20, "633 nm": 14, "650 nm": 12}, "permittivity_at_633_nm": {"ε1": 4.3, "ε2": 1.4}, "dip_in_reflectance": {"wavelength_nm": 720, "reflectance_percent": 8}, "interband_ε2": {"0.5 eV": 9.7, "0.75 eV": 10, "1 eV": 5.9, "1.25 eV": 2.9, "1.5 eV": 1.7, "2 eV": 1.4, "3 eV": 5.0, "5 eV": 7.2}, "colour_CIELAB": {"L*": 51, "a*": -3, "b*": -11, "C*": 12}, "sunlight_absorbed_by_an_opaque_piece_percent": 64, "daylight_through_a_10_nm_film_percent": 75, "width_of_hyperbolic_range_eV": 0.0, "absorption_of_a_small_sphere_in_water_um2_per_um3": {"400 to 700 nm": 6.6, "700 to 1350 nm": 22}, "mean_interband_ε2_from_800_to_2500_nm": 5.9}, "ground_state": {"method": "r²SCAN", "program": "dft", "energy_above_hull_meV_per_atom": 11, "magnetic_order": "none"}, "notes_on_the_results": {"notes": ["The free electrons' plasma energy is 3.69 eV (4.0 along b, 3.8 at 37° from c and 3.2 at 18° from a). The plasmon is given for light polarised in the direction in which the crystal conducts best. With the transitions between bands, the lowest plasmon lies at 1.48 eV, where that polarisation's ε₁ rises through zero and ε₂, with the free electrons' part, is 1.7.", "Up to 8 eV, the mean ε₂ of the transitions between bands has a local peak of 8.3 at 3.8 eV. For light polarised in the direction in which the crystal conducts best, the ε₂ of the transitions between bands is already over 1 at 0.3 eV, the lowest energy that is looked at, so no onset is given. It is over 1 at the plasmon, so no clear window, in which it would stay under 1, opens there.", "At 633 nm, depending on the polarisation, the reflectance runs from 12 to 15%, a contrast of 2 points by the unrounded values.", "Between 0.5 and 5 eV, a small sphere of it in water absorbs with its most prominent peak at 1.29 eV, where its cross-section for each volume is 44 μm² per μm³ and ε is −2.7 + 2.0i for the polarisation that absorbs most. The sphere's plasmon needs ε₁ near −3.5 and a small ε₂.", "From 6.55 eV to 6.71 eV, ε₁ is negative for one polarisation and positive for another, and that is the widest of several such stretches. But to count as hyperbolic it has to be larger in size than ε₂ in both, and no such range is 0.05 eV wide. Within that stretch it comes nearest at 6.64 eV, where ε is −0.14 + 5.6i at 33° from c and 1.1 + 6.4i at 51° from a."]}, "run_times": {"this_property": ["r²SCAN single point with independent-particle optics (11 atoms, 288 k-points, 88 empty bands): 28 min on 16 vCPUs (AMD EPYC)."]}}